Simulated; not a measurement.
{"formula": "Gd3YO6", "space_group": "R-3", "property": "electric field gradients and quadrupole couplings", "method": {"name": "r²SCAN", "program": "dft", "known_error": "In our tests on 74 crystals, none a known magnet or with a U, 83 quadrupole couplings lay typically 10% from the measured ones, but small ones can be far off, and in four salts with nearly degenerate d orbitals Fe's Mössbauer splittings were mostly 1.6 to 3 times too large."}, "notes": ["The gradients are for atoms at rest. Vzz is the tensor's principal value of largest size. A coupling is the size of eQVzz/h, for the isotope's tabulated quadrupole moment Q (Stone, IAEA, INDC(NDS)-0833, 2021). A site's number counts its element's sites in the structure's order.", "Spin–orbit coupling is left out, which can move the gradients at and beside Gd. In our tests it moved some heavy elements' by next to nothing, and Bi's in Bi₂Se₃ by over half.", "The gradient at Gd is less sure than the known error says: in our tests on three metals, Gd's was 0.4 to 1.6 times the measured one.", "The gradients are those of the magnetic state, whose order, uneven filling of the orbitals or slight distortion can give a site a gradient or an asymmetry that the structure's symmetry forbids. Where it makes a site's atoms differ, the largest is given. An NQR line leaves out the hyperfine field of that order, which would split it.", "The remaining notes are on the crystal's structure and ground state.", "The gap in r²SCAN is typically 20 to 30% too narrow, by our tests.", "r²SCAN can choose the wrong magnetic order, or give one to a crystal that really has none."], "structure": {"cell": {"a": 9.727, "c": 11.405}, "sites": [["Gd", "18f", 0.0386, 0.2658, 0.2096], ["Y", "3a", 0, 0, 0], ["Y", "3b", 0, 0, 0.5], ["O", "18f", 0.0279, 0.1868, 0.8719], ["O", "18f", 0.0269, 0.2168, 0.4036]], "relaxed_in": "r²SCAN", "starting_structure": "a calculated one from the Materials Project"}, "values": {"sites": {"Gd": {"Vzz_1e21_V_per_m2": -16.5, "asymmetry": 0.48, "isotope": "155Gd", "quadrupole_coupling_size_MHz": 505, "highest_NQR_line_MHz": 262}, "Y1": {"Vzz_1e21_V_per_m2": -9.79, "asymmetry": 0.0}, "Y2": {"Vzz_1e21_V_per_m2": 9.69, "asymmetry": 0.0}, "O1": {"Vzz_1e21_V_per_m2": -2.12, "asymmetry": 0.24, "Vzz_axis": "at 18° to its shortest bond (to Y)", "isotope": "17O", "quadrupole_coupling_size_MHz": 1.32, "highest_NQR_line_MHz": 0.39}, "O2": {"Vzz_1e21_V_per_m2": -0.92, "asymmetry": 0.75, "Vzz_axis": "at 39° to its shortest bond (to Gd)", "isotope": "17O", "quadrupole_coupling_size_MHz": 0.572, "highest_NQR_line_MHz": 0.158}}}, "ground_state": {"method": "r²SCAN", "program": "dft", "energy_above_hull_meV_per_atom": 15, "magnetic_order": "antiferromagnetic"}, "notes_on_the_results": {"notes": ["By Löwdin's projections, O1's p orbital along the axis of Vzz holds 1.68 electrons, and the two across it 1.66 each on average; O2's p orbital along the axis of Vzz holds 1.67 electrons, and the two across it 1.67 each on average. These counts move charge from anions to cations, so they compare only between sites with like neighbours, and to about 0.03 electron. In our tests an imbalance of under 0.2 electron followed the gradient poorly."]}, "run_times": {"this_property": ["r²SCAN single point with electric field gradients (20 atoms, 128 k-points, spin-polarised): 43 s on 16 vCPUs (AMD EPYC).", "r²SCAN single point (20 atoms, 128 k-points, spin-polarised): 50 s on 16 vCPUs (AMD EPYC).", "Together these used 25 vCPU-minutes."]}}